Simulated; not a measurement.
{"property": "adsorption energy", "adsorbate": "TiCl4", "adsorbate_name": "titanium tetrachloride", "adsorbate_formula": "Cl4Ti", "surface": "bare β-Ga₂O₃(010)", "series": ["Adsorption of compounds of Ti on bare β-Ga₂O₃(010), changing the ligands", "Adsorption of the compounds MCl4 on bare β-Ga₂O₃(010), changing the central atom M", "Adsorption of TiCl4 on bare oxides, changing the oxide", "Adsorption of TiCl4 on β-Ga₂O₃(010), changing how the surface is ended"], "definition": "The energy of the slab with one adsorbate, less those of the relaxed clean slab and the free adsorbate, so that a negative one means binding. It has no zero-point, thermal or spin–orbit term.", "method": "Plane-wave PAW DFT, with a dipole correction and Gaussian smearing of 0.01 eV, extrapolated to none. r²SCAN+rVV10 relaxed the slabs at a cutoff of 570 eV with the Γ point. rev-vdW-DF2, RPBE-D3, HSE06-D3 and ωB97M-V are self-consistent single points on those structures, at 510 eV (570 for ωB97M-V). D3 is the dftd3 library's, with zero damping for RPBE and Becke–Johnson damping for HSE06. The free adsorbate is in a box, at Γ. The DFT code's cutoffs are the middle of a smooth edge, and its single points have its search for lower electronic states. The slab's runs have no spin, and that with the adsorbate was tested for a magnetic state.", "slab": "The slab was cut from the bulk crystal, with 6 planes, of which the lowest 2 are held. Its back is bare and relaxed. Its cell has 48 Ga and 72 O, and one adsorbate on one side, which is 0.73 per nm².", "search": "The learned potential PET-MAD with D3 and another learned potential proposed poses from 208 starts and 48 further moves. DFT took a few steps in 10 trials, and went on to relax 3. The search was for the whole molecule, and didn't look for its reactions, whose products may lie much lower. Starts were put in contact, so a barrier may lie between the gas and a structure here.", "known_errors": "Against 25 measured energies of small molecules on bare MgO, TiO₂ and ZnO, r²SCAN+rVV10 passed our check. It missed them by 0.12 eV on average (20% of their mean), always binding too strongly, and changes between like cases by 0.08 eV (23%). The other methods' errors in the energies were 9% in rev-vdW-DF2, 17% in RPBE-D3, 24% in HSE06-D3 and 19% in ωB97M-V. None of those adsorbates had Cl or Ti, so this case counts as unchecked. In 76 adsorptions of molecules on silicon and, less often, its oxide and nitride, mostly weak ones, the mean differences from our values corrected to CCSD(T) were 8% (0.05 eV) for r²SCAN+rVV10, 10% for rev-vdW-DF2, 12% for ωB97M-V, 15% for RPBE-D3 and 17% for HSE06-D3. In 70 random cases, two searches that were at least as thorough as this one differed by over 0.05 eV in five (by up to 1.2 eV, or about 50%), and in a sixth only one of them found a minimum with the molecule whole. So a lower structure is missed in a few per cent or more. In 25 cases, 1.3 to 2 times the area moved the energy by 0.02 eV on average (1%), and 0.19 at most. In 27 cases on nine crystalline faces, a slab half as thick again moved it by 0.01 eV on average (1%) and 0.08 at most, but on rutile TiO₂(110) the thickness moved it by up to 0.3 eV (12%).", "notes": ["The energies here count from a higher, metastable form."], "doubts": ["Some of these results are doubtful; see the notes after them."], "adsorption_energy_eV": {"r²SCAN+rVV10": -3.4, "rev-vdW-DF2": -2.91, "RPBE-D3": -2.73, "HSE06-D3": -3.58, "ωB97M-V": -3.47}, "agreement": "The 5 functionals agree on the sign. They span 0.85 eV, or 25% of r²SCAN+rVV10's value.", "in_r²SCAN+rVV10": {"geometry": {"about": "A bond here is a distance within 0.4 Å of the sum of two covalent radii, or 0.3 Å with H.", "binding": "Its Ti is bonded to 2 O of the surface; 1 of its Cl is bonded to 1 Ga of the surface; 1 of its Cl is bonded to 2 Ga of the surface. Within the slab 1 Ga–O bond opened.", "bonds_to_the_surface": {"adsorbate Ti (which had bonds to 4 Cl) to surface O (which had bonds to 2 Ga)": {"ang": [1.93], "bond_index_ICOBI": [0.68]}, "adsorbate Ti (which had bonds to 4 Cl) to surface O (which had bonds to 3 Ga)": {"ang": [1.96], "bond_index_ICOBI": [0.66]}, "adsorbate Cl (which had bonds to 1 Ti) to surface Ga (which had bonds to 3 O)": {"ang": [2.25, 2.38, 2.44], "bond_index_ICOBI": [0.72, 0.48, 0.46]}}, "height_of_its_lowest_Cl_over_the_outermost_O_ang": 1.43, "its_most_changed_bonds_free_and_adsorbed_ang": {"Ti–Cl": [[2.172, 2.674], [2.172, 2.623], [2.172, 2.24], [2.172, 2.178]]}, "largest_move_in_the_slab_but_for_H_ang": {"O": 0.62}, "shortest_distance_to_its_periodic_images_ang": 7.67}, "parts_of_the_energy_eV": {"straining_the_slab": 2.2, "straining_the_adsorbate": 3.73, "joining_the_two_in_those_shapes": -9.33}, "rVV10's_term_within_the_whole_eV": -0.53, "bader_charges_e": {"net_on_the_adsorbate's_atoms": -0.01, "at_its_closest_bonds_before_and_after": {"surface O (which had bonds to 2 Ga)": [-1.24, -1.27], "adsorbate Ti (which had bonds to 4 Cl)": [2.03, 2.16], "surface O (which had bonds to 3 Ga)": [-1.25, -1.26], "adsorbate Cl (which had bonds to 1 Ti)": [-0.51, -0.58]}}, "dipole_of_the_free_adsorbate_debye": 0.0, "shift_of_the_vacuum_level_on_adsorption_eV": 0.34, "vibrations": {"about": "Harmonic and unscaled. The slab is fixed but for atoms bonded to the adsorbate (unless 6.5 or more times as heavy as their partner), so some modes are partly the slab's. The zero-point change is with all of it fixed. The adsorbed list has only modes with over 12% of their kinetic energy on the adsorbate, so it may lack the Ti–O stretching against the surface, in which mostly the slab's lighter atom moves. Modes against the surface are rough, and those under 100 cm⁻¹ aren't listed.", "free_per_cm": [505, 502, 502, 384, 133, 133, 133, 113, 113], "adsorbed_per_cm": [464, 432, 359, 322, 270, 262, 246, 242, 205, 185, 172, 160, 147, 144, 126, 118, 107], "change_of_zero_point_energy_on_adsorption_eV": 0.04}, "other_relaxed_structures": [{"binding": "Its Ti is bonded to 2 O of the surface; 3 of its Cl are each bonded to 1 Ga of the surface. Within the slab 1 Ga–O bond opened and 1 Ga–O bond formed.", "closest_bonds": ["adsorbate Ti (which had bonds to 4 Cl) to surface O (which had bonds to 2 Ga), 1.84 Å", "adsorbate Ti (which had bonds to 4 Cl) to surface O (which had bonds to 3 Ga), 1.93 Å"], "energy_from_the_same_zero_eV": -3.19}], "structure": {"about": "In Å, from the slab's nearest atom, with z along the outward normal.", "cell_ang": [[11.595, 0.0, 0.0], [-2.913, 11.854, 0.0], [0.0, 0.0, 29.0]], "adsorbate": ["Ti 0.97 0.29 1.64", "Cl 2.42 -1.90 1.52", "Cl 1.42 -0.03 3.81", "Cl -1.22 -1.14 2.20", "Cl 0.35 2.35 1.95"], "nearest_atoms_of_the_slab": ["O 0.00 0.00 0.00", "O 2.56 0.71 0.58", "Ga -1.77 -0.68 0.07", "Ga 1.19 -3.07 -0.14", "Ga 3.90 -0.62 0.05", "O -0.40 4.17 -0.01", "O 2.63 -4.18 -0.12", "Ga 2.57 2.39 -0.27", "O 3.80 -1.76 -1.41", "O 1.17 -1.87 -1.57", "Ga 0.88 0.02 -1.68", "O -3.26 0.37 0.02", "O 2.48 4.12 0.06", "O -0.40 -3.77 0.10", "Ga -0.38 3.10 -1.45", "O 1.16 1.97 -1.54", "O -1.84 -1.80 -1.40", "O 5.27 -3.81 0.06", "Ga 4.10 -3.73 -1.38", "O 5.52 0.02 0.14"]}}, "orbital_levels_from_the_vacuum_eV": {"about": "A thin slab's edges differ from a thick crystal's, and may be those of either face. An empty level within 1.2 eV of the vacuum is left out.", "r²SCAN+rVV10": {"clean_slab_over_the_whole_zone": {"highest_filled": -6.41, "lowest_empty": -4.49}, "free_adsorbate": {"highest_filled": -8.6, "lowest_empty": -4.53}, "with_the_adsorbate_on_the_mesh": {"highest_filled": -6.75, "lowest_empty": -5.27, "shares_of_those_on_the_adsorbate": [0.0, 0.92]}}, "HSE06": {"clean_slab_over_the_whole_zone": {"highest_filled": -7.19, "lowest_empty": -4.08}, "free_adsorbate": {"highest_filled": -9.23, "lowest_empty": -4.11}, "with_the_adsorbate_on_the_mesh": {"highest_filled": -7.55, "lowest_empty": -4.79, "shares_of_those_on_the_adsorbate": [0.0, 0.91]}}}, "notes_on_the_results": {"doubts": ["It counts as whole, but has 2 Ti–Cl bonds stretched by over 18%, and so has gone part of the way to a reaction."]}, "runs_below": "They are those on the slab with its adsorbate, and any that ran out of memory. The references' had like inputs, and are left out with their warnings. The first steps were stopped after six on purpose, which the DFT code can call a failure.", "run_times": ["relaxations with a learned potential, and not DFT (125 atoms): 32 s on one shared H100.", "search for poses with the learned potential PET-MAD-S 1.6.0 and D3 (125 atoms): 1,420 s on 16 vCPUs (AMD EPYC).", "r²SCAN+rVV10 first steps from several poses in the DFT code, 3 runs (125 atoms): 186 to 321 s each on 8 vCPUs (AMD EPYC).", "r²SCAN+rVV10 relaxation, 2 runs (125 atoms): 116 to 140 s each on 8 vCPUs (AMD EPYC).", "r²SCAN+rVV10 forces at displaced structures, for vibrations, in the DFT code (125 atoms): 1,765 s on 8 vCPUs (AMD EPYC).", "r²SCAN+rVV10 single point, 2 runs (125 atoms): 204 to 343 s each on 8 vCPUs (AMD EPYC).", "rev-vdW-DF2 and RPBE single points (125 atoms): 51 s on 8 vCPUs (AMD EPYC).", "HSE06 single point (125 atoms): 21 s on one H200.", "ωB97M-V single point (125 atoms): 26 s on one H200."]}